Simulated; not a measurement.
{"formula": "KBaScF6", "space_group": "P-31c", "property": "effective masses", "method": {"name": "r²SCAN without spin–orbit coupling or phonons, as the bare bands' conductivity masses, averaged over each edge's carriers at 300 K", "program": "The DFT code and BoltzTraP2 26.3.1", "known_error": "We have no test on bands as narrow as its holes', whose masses depend strongly on the functional, and whose real carriers often hop as small polarons, while in our tests the electrons' masses of 12 semiconductors were 8% off HSE06's."}, "notes": ["A carrier's mass is the harmonic mean over directions.", "The distance to the next band is the least at one k-point, among the states within 0.1 eV of the edge.", "A density-of-states mass gives the effective density of states at 300 K, and can lie under the conductivity mass where a band isn't parabolic.", "The remaining notes are on the crystal's structure and ground state.", "The gap of a halide in r²SCAN is typically 25 to 35% too narrow, by our tests."], "structure": {"cell": {"a": 6.17, "c": 10.209}, "sites": [["K", "2c", "1/3", "2/3", 0.25], ["Ba", "2b", 0, 0, 0], ["Sc", "2d", "2/3", "1/3", 0.25], ["F", "12i", 0.0698, 0.3871, 0.6388]], "relaxed_in": "r²SCAN", "starting_structure": "a calculated one from the Alexandria database"}, "values": {"electron_mass_mₑ": 0.73, "electron_masses_by_direction_mₑ": {"in the ab plane": 0.79, "along c": 0.64}, "electron_density_of_states_mass_mₑ": 0.7, "effective_density_of_conduction_states_at_300_K_per_cm3": 1.5e+19, "conduction_bottom_at": "Γ", "distance_to_the_next_conduction_band_eV": 0.29, "hole_mass_mₑ": 14, "hole_masses_by_direction_mₑ": {"in the ab plane": 26, "along c": 7.8}, "hole_density_of_states_mass_mₑ": 10, "effective_density_of_valence_states_at_300_K_per_cm3": 7.9e+20, "valence_top_at": "Γ", "distance_to_the_next_valence_band_eV": 0.0}, "ground_state": {"method": "r²SCAN", "program": "dft", "energy_above_hull_meV_per_atom": 69, "magnetic_order": "none"}, "run_times": {"this_property": ["r²SCAN single point with band energies (18 atoms, 48 k-points, bands at 28 k-points): 22 s on 4 vCPUs (Intel Xeon).", "r²SCAN single point with band energies, 4 runs (18 atoms, 48 k-points): from 12 s (bands at 66 k-points) to 25 s (bands at 320 k-points) on 16 vCPUs (Intel Xeon), summing to 71 s.", "BoltzTraP2, band interpolation and Boltzmann transport (18 atoms, 19 bands, 171 irreducible k-points): 6 s on 4 vCPUs (AMD EPYC).", "Together these used 21 vCPU-minutes."]}}